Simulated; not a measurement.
{"formula": "Sc6ZrAl", "space_group": "Cmmm", "property": "a calculation that gave no result", "of": {"calculation": "the spins' linear response", "settings": {"transition": "Néel", "functional": "r2SCAN"}}, "method": {"name": "the spins' linear response, for the crystal as relaxed in r²SCAN", "program": "dft"}, "caution": "The crystal's structure or ground state is in some doubt; see the notes after the results.", "structure": {"cell": {"a": 7.992, "b": 9.833, "c": 4.743}, "sites": [["Sc", "4e", 0.25, 0.25, 0], ["Sc", "4h", 0.2785, 0, 0.5], ["Sc", "4j", 0, 0.2232, 0.5], ["Zr", "2a", 0, 0, 0], ["Al", "2b", 0.5, 0, 0]], "relaxed_in": "r²SCAN", "starting_structure": "a calculated one from the Alexandria database"}, "ground_state": {"method": "r²SCAN", "program": "dft", "energy_above_hull_meV_per_atom": 102, "magnetic_order": "antiferromagnetic"}, "notes_on_the_results": {"notes": ["The calculation in r²SCAN gave no ordering temperature. The response couldn't be completed, as happens where a moment dies on the finer mesh or the state is unstable, so there are no values.", "The remaining notes are on the crystal's structure and ground state.", "DFT often gives a metal weak moments that the real one lacks, so this one's may not be real."]}, "run_times": {"this_calculation": ["r²SCAN single point (8 atoms, 90 k-points, spin-polarised, light settings): 24 s on 4 vCPUs (AMD EPYC).", "r²SCAN single point with exchange couplings, stopped by an error (8 atoms, 512 k-points, spin-polarised): 1.9 min on 16 vCPUs (Intel Xeon).", "Together these used 31 vCPU-minutes."]}}